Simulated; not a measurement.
{"formula": "KNpO4", "space_group": "P2_1/c", "property": "Bader charges", "method": {"name": "r²SCAN, with Bader's analysis of the density", "program": "our DFT code", "known_error": "In our tests on over 100 crystals, our DFT code's and VASP's mean charges of an element differed by 0.01 e in the median, and by about 0.3 e at most, in perchlorates, where our DFT code's match a calculation with all the electrons."}, "notes": ["Sites are numbered by element in the order of the structure's list, and are given only where an element's atoms differ by 0.05 e or more.", "A Bader charge is not an oxidation state: in a salt it's usually smaller, and in an alloy it also counts how the atoms share the space.", "Our own script averages the atoms' charges, and gives any maximum of the density on a bond between two like atoms of a non-metal or metalloid to those atoms.", "The values leave out spin–orbit coupling.", "The remaining notes are on the crystal's structure and ground state.", "Where empty 5f levels set the gap, that in r²SCAN can be far narrower than a hybrid functional's, and we haven't tested it against measurement.", "With spin–orbit coupling a gap in r²SCAN is usually too narrow, so it needn't be nearer the real one than the gap without."], "structure": {"cell": {"a": 6.207, "b": 5.762, "c": 5.829, "beta": 101.48}, "sites": [["K", "2a", 0, 0, 0], ["Np", "2d", 0.5, 0, 0.5], ["O", "4e", 0.2201, 0.1118, 0.4593], ["O", "4e", 0.4036, 0.6985, 0.7251]], "relaxed_in": "r²SCAN", "starting_structure": "a calculated one from the Alexandria database"}, "values": {"mean_charges_e": {"K": 0.89, "Np": 2.96, "O": -0.96}, "charges_of_unlike_sites_e": {"O1": -0.91, "O2": -1.01}, "mean_basin_volumes_Å3": {"K": 20.9, "Np": 13.8, "O": 16.9}}, "ground_state": {"method": "r²SCAN", "program": "our DFT code", "energy_above_hull_meV_per_atom": 46, "magnetic_order": "none"}, "run_times": {"this_property": ["Our DFT code, r²SCAN single point with Bader charges (12 atoms, 200 k-points): 39 s on 4 vCPUs (Intel Xeon)."]}}